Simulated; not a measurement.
{"conductor": "HfN (rock salt)", "boundary": "Σ59 (7-13)[11-2] symmetric tilt boundary", "disorientation_deg": 46.0, "series": ["The resistance of grain boundaries in HfN (rock salt): symmetric tilt about [11-2]", "The resistance of the Σ59 (7-13)[11-2] symmetric tilt boundary in cubic conductors"], "method": "Landauer transmission at zero bias between two semi-infinite perfect crystals, from plane-wave PAW DFT in our DFT code, in r²SCAN, PBEsol, LAK (the meta-GGA of Lebeda, Aschebrock and Kümmel) and PBEsol+SOC (with spin–orbit coupling), all on one structure. The junction's potential comes from a slab of 164 atoms, with about 15 Å or more of each crystal, k-points that span 57 Å or more, Fermi–Dirac occupations at 300 K and no search for lower electronic states. Each crystal's potential comes from a bulk run of its own. The plane waves fade out smoothly around 510 eV in r²SCAN, 480 eV in PBEsol, 570 eV in LAK and 480 eV in PBEsol+SOC. The conductance per area, G, is averaged over the electrons' energies at 300 K, with the atoms at rest, and is summed over 416 inequivalent k-points in r²SCAN, which the program refined. With G₁ and G₂ the perfect crystals' ballistic conductances, the specific resistance is 1/G − (1/G₁ + 1/G₂)/2, a formula that takes the arriving electrons' directions to be randomised. 1 fΩ m² is 10⁻¹⁵ Ω m². In r²SCAN, PBEsol, LAK and PBEsol+SOC we left out the program's second self-consistent run, at 300 K and on refined k-points.", "structure_found_by": "The clean boundary is flat, ordered and at 0 K. 507 trials on interatomic potentials, ranked by the learned potential PET-MAD, proposed its forms, at the crystal's own composition. r²SCAN relaxed the best in a periodic bicrystal, whose boundaries are about 13 Å apart, and this is the lowest that ended soundly, or the simplest that ties with it. It was then set between two perfect crystals at r²SCAN's lattice, which were held at the offset of that bicrystal's grains, and r²SCAN relaxed the 19 Å between them again, in a slab with about 7 Å or more of each.", "tests": "On 15 ordered grain boundaries in 11 conductors, 25 Å of each crystal in the slab changed the resistance by at most 0.5%. Relaxing a region about 10 Å thicker around each of those boundaries changed its resistance by at most 2%. As a second code, SIESTA with TBtrans repeated 200 of our smaller ordered boundaries in PBEsol, on the same structures and by the same formula. Of those, 95 had a guest, and 183 were drawn at random. It gave no result on 2 more. Our DFT code's whole resistance differed from SIESTA's by a median 1.3%, and by at most 20%.", "lab_check": "We found no usable measurement of the resistance of a boundary or fault in such a compound. On elemental metals' clean boundaries this method missed its lab check, as in earlier studies, since real polycrystals resisted up to several times as much.", "doubts": ["Some of these results are doubtful; see the notes after them."], "results": {"r²SCAN": {"specific_resistance_fOhm_m2": 1.79, "conductance_per_fOhm_m2": 0.3722, "perfect_crystal's_ballistic_conductance_per_fOhm_m2": 1.12, "percent_of_channels_reflected": 66.8, "program's_estimate_of_the_k_sum's_error_in_the_conductance_percent": 0.7}, "PBEsol": {"specific_resistance_fOhm_m2": 1.63, "conductance_per_fOhm_m2": 0.3967, "perfect_crystal's_ballistic_conductance_per_fOhm_m2": 1.12, "percent_of_channels_reflected": 64.7, "program's_estimate_of_the_k_sum's_error_in_the_conductance_percent": 0.7}, "LAK": {"specific_resistance_fOhm_m2": 1.87, "conductance_per_fOhm_m2": 0.3613, "perfect_crystal's_ballistic_conductance_per_fOhm_m2": 1.11, "percent_of_channels_reflected": 67.6, "program's_estimate_of_the_k_sum's_error_in_the_conductance_percent": 0.7}, "PBEsol+SOC": {"specific_resistance_fOhm_m2": 1.65, "conductance_per_fOhm_m2": 0.3903, "perfect_crystal's_ballistic_conductance_per_fOhm_m2": 1.09, "percent_of_channels_reflected": 64.3, "program's_estimate_of_the_k_sum's_error_in_the_conductance_percent": 0.6}}, "range_across_methods_as_percent_of_their_mean": 13.8, "resistivity_that_one_such_boundary_across_a_line_every_10_nm_would_add_uOhm_cm": {"r²SCAN": 17.9, "PBEsol": 16.3, "LAK": 18.7, "PBEsol+SOC": 16.5}, "copper_calculated_likewise": {"boundary": "Σ5 (210)[001] symmetric tilt boundary", "specific_resistance_fOhm_m2": {"r²SCAN": 0.142, "PBEsol": 0.14, "LAK": 0.146}, "this_boundary's_over_that": {"r²SCAN": 13, "PBEsol": 12, "LAK": 13}}, "the_boundary": {"about": "In r²SCAN, for the clean boundary in the periodic bicrystal. A bond joins unlike atoms within 2.83 Å. An atom is disturbed if its neighbours lie, as a root mean square, over a tenth of the shortest bond from their places in either grain.", "lattice_constants_A": [4.525, 4.525, 4.525], "energy_J_m2": 1.984, "excess_volume_A3_per_A2": 0.75, "repeat's_area_A2": 39.3, "the_boundary's_plane_is": "no mirror or glide plane", "disturbed_atoms_per_nm2": 50.9, "net_bonds_missing_per_nm2": 17.8, "shortest_distances_A": {"bicrystal": {"Hf–Hf": 2.93, "Hf–N": 2.11, "N–N": 2.81}, "bulk": {"Hf–Hf": 3.2, "Hf–N": 2.26, "N–N": 3.2}}}, "its_electrons": {"method": "r²SCAN", "percent_reflected_at_0.15_eV_below_the_Fermi_level_at_it_and_0.15_eV_above": [66, 67, 67], "least_and_most_Bader_charge_e": {"between_the_crystals": {"N": [-2.03, -1.82], "Hf": [1.49, 2.28]}, "in_the_lower_crystal": {"Hf": 2.02, "N": -2.02}}}, "structure": {"repeat_in_the_plane_A": [[5.5424, 0.0, 0.0], [0.9237, 7.0953, 0.0]], "lower_crystal": {"fills_the_heights_below_A": 3.563, "vectors_A": [[-5.5424, 0.0, 0.0], [-0.9237, -7.0953, 0.0], [-0.9237, 3.0065, 0.5891]], "atoms_A": [["Hf", 4.392, 1.364, 4.005], ["N", 4.392, 4.25, 6.656]]}, "atoms_between_A": [["N", 5.309, 3.407, 3.706], ["Hf", 4.399, 1.362, 4.007], ["N", 4.379, 6.419, 4.294], ["Hf", 3.461, 4.368, 4.598], ["N", 2.543, 2.327, 4.896], ["Hf", 1.613, 0.289, 5.202], ["N", 1.614, 5.336, 5.476], ["Hf", 0.679, 3.294, 5.777], ["N", 5.305, 1.242, 6.062], ["Hf", 5.31, 6.293, 6.362], ["N", 4.382, 4.258, 6.65], ["Hf", 3.475, 2.212, 6.972], ["N", 2.548, 0.151, 7.248], ["Hf", 2.53, 5.201, 7.516], ["N", 1.631, 3.176, 7.875], ["Hf", 0.71, 1.126, 8.114], ["N", 6.252, 6.167, 8.434], ["Hf", 5.3, 4.131, 8.705], ["N", 4.366, 2.102, 9.01], ["Hf", 3.449, 0.033, 9.321], ["N", 3.492, 5.085, 9.659], ["Hf", 2.579, 3.081, 10.032], ["N", 1.68, 0.991, 10.219], ["Hf", 1.64, 6.024, 10.581], ["N", 0.674, 4.04, 10.696], ["Hf", 5.381, 1.906, 10.92], ["N", 5.328, 6.972, 11.321], ["Hf", 4.533, 4.931, 11.919], ["N", 3.639, 2.908, 12.002], ["Hf", 2.689, 0.9, 12.321], ["N", 2.697, 6.035, 12.404], ["Hf", 5.032, 2.483, 13.76], ["N", 5.779, 4.535, 13.812], ["Hf", 1.287, 6.475, 13.941], ["N", 1.278, 1.477, 14.436], ["Hf", 2.082, 3.584, 14.811], ["N", 2.952, 5.625, 15.164], ["Hf", 2.999, 0.552, 15.398], ["N", 3.957, 2.618, 15.654], ["Hf", 4.807, 4.691, 15.886], ["N", 5.796, 6.674, 16.201], ["Hf", 0.245, 1.61, 16.534], ["N", 1.166, 3.695, 16.786], ["Hf", 2.057, 5.746, 17.149], ["N", 2.085, 0.681, 17.436], ["Hf", 3.037, 2.728, 17.687], ["N", 3.926, 4.774, 17.998], ["Hf", 4.851, 6.801, 18.311], ["N", 4.855, 1.764, 18.605], ["Hf", 5.787, 3.81, 18.875], ["N", 1.153, 5.852, 19.207], ["Hf", 1.149, 0.806, 19.478], ["N", 2.087, 2.843, 19.766], ["Hf", 2.999, 4.889, 20.085], ["N", 3.927, 6.939, 20.36], ["Hf", 3.923, 1.889, 20.673], ["N", 4.855, 3.931, 20.941], ["Hf", 5.775, 5.968, 21.249], ["N", 0.233, 0.92, 21.542], ["Hf", 1.151, 2.967, 21.838], ["N", 2.078, 5.01, 22.143], ["Hf", 3.005, 7.059, 22.417]], "upper_crystal": {"fills_the_heights_above_A": 22.576, "vectors_A": [[5.5424, 0.0, 0.0], [0.9237, 7.0953, 0.0], [0.9237, -3.0065, 0.5891]], "atoms_A": [["Hf", 2.074, 5.731, 17.127], ["N", 2.074, 2.845, 19.778]]}}, "notes_on_the_results": {"doubts": ["In the transmission's longer slab r²SCAN leaves a force of 0.22 eV/Å on a relaxed atom."]}, "run_times": ["r²SCAN relaxation between two leads, in our DFT code (110 atoms): 914 s on 32 vCPUs (Intel Xeon).", "r²SCAN transmission in our DFT code (164 atoms): 145 s on one H100.", "PBEsol transmission in our DFT code (164 atoms): 176 s on one H100.", "LAK transmission in our DFT code (164 atoms): 177 s on one H100.", "transmission in our DFT code, with no result as it ran out of memory: 207 s on one H100.", "PBEsol+SOC transmission in our DFT code, in which at least one calculation stopped for want of memory: 486 s on 32 vCPUs (AMD EPYC).", "PBEsol+SOC transmission in our DFT code (164 atoms): 993 s on one H100."]}